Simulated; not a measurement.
{"property": "hyperfine couplings of a paramagnetic defect, as ESR and ENDOR would see them", "host": "wurtzite AlN", "formula": "AlN", "defect": "B on a site of Al next to Mg on a site of Al", "symbol": "B_Al–Mg_Al", "charge": 0, "spin_S": "1/2", "method": "Every coupling is calculated by DFT, and not measured, in the plane-wave PAW program VASP 6.6.1 (a patched build), with the tensors as in Szász, Hornos, Marsman and Gali (Phys. Rev. B 88, 075202). Each is under its method's name: the screened hybrid HSE06; DD-PBE0, an unscreened hybrid with a share of 1/ε∞ = 0.236 of exact exchange (with ε∞ from r²SCAN in our DFT code); the meta-GGA r²SCAN; or the GGA PBEsol. With less exact exchange a trapped carrier tends to spread further. The cell has 160 sites, on r²SCAN's lattice from our DFT code, with the Γ point alone, a cutoff of 405 eV and the PAW files Al_GW, B, Mg_pv and N. The starting structure and the spin came from an earlier search over sites, shapes and spins, in r²SCAN and HSE06 in our DFT code. HSE06 relaxed it at that spin, aiming at forces under 0.05 eV/Å. Each method was then made self-consistent at that one structure and spin, from HSE06's orbitals. To show the one k-point's error, which is probably smaller in the hybrids, PBEsol was also run on a 2×2×2 Monkhorst–Pack mesh. The contact term includes VASP's perturbative term for the core's polarisation at B and N, which VASP finds with a GGA's potential in every method. It leaves out the frozen core's polarisation at Al and Mg. The calculation is scalar-relativistic, with no spin–orbit coupling, and so has no g shift and no orbital term. It has no vibrations either. Nuclear spins, moments and abundances are from EasySpin's table, after Stone (IAEA INDC(NDS)-0658 and 0650).", "lab_check": "For nuclei other than transition-metal guests' own, the method passed its check against 73 measured couplings of 45 centres: HSE06's median error in a coupling's size was 7%, with 65 within 30%. DD-PBE0's was 7%, r²SCAN's 10% and PBEsol's 19%. HSE06's median error in 16 measured quadrupole couplings' sizes was 8%, and 58 of 71 centres had the point group of their source's model. Signs weren't checked, and many of the measured values were read from abstracts or from others' tables. Another 8 measured centres have no finished calculation.", "known_error": "In tests in HSE06 on a few centres, the largest coupling of the atom with the most spin changed by up to 7% in a cell twice as large (5 centres, in SiC, AlN, Si₃N₄ and HfO₂), by up to 3% with a higher cutoff and finer grids (9 centres), and by under 1% when relaxed further (10). In the first two of those tests, weaker couplings changed by up to 11% and 6%. All of those were at the Γ point. For five more centres in smaller cells of InGaZnO₄, In₂O₃ and ZnO, three of them at a mean-value point, the higher cutoff and finer grids changed none by over 4%. In narrower gaps the spin reaches further, and the errors are larger: for Se⁺ in Si, in PBEsol, 512 sites on a mesh changed the nearest Si's coupling by about 20%, and a weaker one by over a factor of two. Each PAW file was tested on a few small radicals or free ions, against all-electron X2C in PySCF in the same functional, with the coupling's operator by our own code. Each isotope below has VASP's error in a for the worst test with s-like spin, and for the worst with pure p or d spin, whose a comes from polarisation alone, where there was such a test. Those errors are percentages of the all-electron HSE06 value, and a positive one lies on the side away from zero. With p or d spin, much of r²SCAN's and PBEsol's difference from HSE06 in a is this error in the core's treatment, so b and the atoms' spins compare the functionals more fairly. The field gradients weren't tested in that way. Quadrupole couplings of B, Zn, Ga, Ge and In may be somewhat off. Searching 61 defects again, with three times the random moves, found a lower state at 7 of their 183 stable charges (4%).", "definitions": "Couplings are for H = S·A·I, with the state's whole spin S, and include the sign of the isotope's magnetic moment. The isotropic part a is the contact term. The axial part b is half of the dipolar principal value of largest size, so an axial tensor has a + 2b along its axis and a − b across it. At g = 2, 28.0 MHz splits a line by 1 mT. Vzz is the electric field gradient's principal value of largest size, and η is |Vxx − Vyy|/|Vzz|. In the methods other than HSE06, b and Vzz are from the principal values whose axes lie nearest to HSE06's. An atom's spin is the net spin, in electrons, of all the space that is nearer to it than to any other atom, so a vacancy's is shared among its neighbours. The parts by angular momentum are those within its PAW sphere, which misses much of a diffuse orbital and can take in some of a neighbour's. Places are in Å from the defect's middle. They and the axes are in the Cartesian frame of the primitive cell below. A small v is a vacancy.", "notes": ["The quadrupole coupling of Al may be somewhat too small, through its PAW file."], "structure_in_HSE06": {"in_words": "One B lies 0.57 Å from a 4-fold site of Al, with 3 N at 1.47 to 1.54 Å. One Mg lies on a 4-fold site of Al, with 4 N at 2.02 to 2.12 Å. Those two atoms are 3.18 Å apart.", "atoms_as_element_x_y_z_spin": ["B -0.99 0.57 -1.11 0.00", "Mg 0.99 -0.57 1.11 0.00", "N -0.72 0.42 0.33 0.02", "N -0.60 1.89 -1.80 0.01", "N -1.93 -0.43 -1.80 0.01", "N 2.69 0.37 0.58 0.00", "N 1.03 -2.52 0.58 0.00", "N 1.01 -0.59 3.18 0.00", "N 1.29 -0.75 -1.96 0.82"]}, "spin_on_all_atoms_by_element": {"HSE06": {"Al": 0.01, "B": 0.0, "Mg": 0.0, "N": 0.99}, "DD-PBE0": {"Al": 0.01, "B": 0.0, "Mg": 0.0, "N": 0.99}, "r²SCAN": {"Al": 0.01, "B": 0.0, "Mg": 0.0, "N": 1.0}, "PBEsol": {"Al": 0.02, "B": 0.0, "Mg": 0.0, "N": 0.97}, "PBEsol on the mesh": {"Al": 0.02, "B": 0.0, "Mg": 0.0, "N": 0.97}}, "isotopes": {"¹¹B": {"I": "3/2", "γ/2π_MHz/T": 13.663, "Q_barn": 0.04059, "natural_abundance_percent": 80.1, "tests_on_radicals": {"with s-like spin": {"all_electron_a_in_HSE06_MHz": 375, "VASP's_error_percent": {"HSE06": 1, "r²SCAN": 2, "PBEsol": 4}}, "with pure p spin": {"all_electron_a_in_HSE06_MHz": -22.0, "VASP's_error_percent": {"HSE06": 99, "r²SCAN": -81, "PBEsol": 5}}, "VASP's_error_in_b_in_HSE06_percent": 2}}, "²⁵Mg": {"I": "5/2", "γ/2π_MHz/T": -2.608, "Q_barn": 0.199, "natural_abundance_percent": 10.0, "tests_on_radicals": {"with s-like spin": {"all_electron_a_in_HSE06_MHz": -177, "VASP's_error_percent": {"HSE06": 0, "r²SCAN": -6, "PBEsol": 0}}, "VASP's_error_in_b_in_HSE06_percent": 1}}, "¹⁴N": {"I": "1", "γ/2π_MHz/T": 3.078, "Q_barn": 0.02044, "natural_abundance_percent": 99.632, "tests_on_radicals": {"with s-like spin": {"all_electron_a_in_HSE06_MHz": 127, "VASP's_error_percent": {"HSE06": 2, "r²SCAN": 13, "PBEsol": 5}}, "with pure p spin": {"all_electron_a_in_HSE06_MHz": 26.2, "VASP's_error_percent": {"HSE06": 6, "r²SCAN": 67, "PBEsol": 22}}, "VASP's_error_in_b_in_HSE06_percent": 3}}, "²⁷Al": {"I": "5/2", "γ/2π_MHz/T": 11.103, "Q_barn": 0.1466, "natural_abundance_percent": 100.0, "tests_on_radicals": {"with s-like spin": {"all_electron_a_in_HSE06_MHz": 640, "VASP's_error_percent": {"HSE06": -1, "r²SCAN": -5, "PBEsol": 0}}, "with pure p spin": {"all_electron_a_in_HSE06_MHz": -118, "VASP's_error_percent": {"HSE06": 4, "r²SCAN": 11, "PBEsol": -4}}, "VASP's_error_in_b_in_HSE06_percent": 0}}}, "about_the_shells": "No symmetry was imposed on the runs. The approximate point group has those of the crystal's operations that keep the nearby atoms within 0.07 Å (0.2 Å in a flexible network, if its bonds match), and the main spins and their couplings within 15%, in HSE06 or on a mesh if one was run. Spins and tensors are averaged over it, since the supercell and its k-point often have less symmetry than the defect. Where they split like nuclei by more than that, the group found is too low. A shell is the nuclei of one element that lie about as far from the defect's middle and whose principal values match within about 5% of the largest, by symmetry or by chance. Its values are their mean, and its place, neighbours and axis are those of one of them. Only the defect's own atoms, those with the most spin and the most strongly coupled are given, and none that lies nearly as close to the defect's image in the next cell. The values are for one frozen structure, whose spin can be gathered on fewer atoms than ESR finds. A real centre that hops or tunnels between like distortions shows their average, and one on another of the host's sites may differ.", "approximate_point_group": "Cs", "shells": [{"nucleus": "¹¹B", "count": 1, "role": "the defect's own", "place_Å": "-0.99 0.57 -1.11", "from_the_nearest_atom_with_the_most_spin_Å": 2.77, "neighbours": "3 N at 1.47 to 1.54 Å", "spin_on_each_atom": {"HSE06": 0.001, "DD-PBE0": 0.0, "r²SCAN": -0.002, "PBEsol": 0.003, "PBEsol on the mesh": 0.003}, "spin_in_its_sphere_in_HSE06": {"p": -0.005}, "isotropic_a_MHz": {"HSE06": -0.29, "DD-PBE0": -0.25, "r²SCAN": -0.47, "PBEsol": 1.17, "PBEsol on the mesh": 0.56}, "core's_part_of_a_in_HSE06_MHz": 0.85, "axial_b_MHz": {"HSE06": 0.67, "DD-PBE0": 0.66, "r²SCAN": 0.54, "PBEsol": 0.61, "PBEsol on the mesh": 0.62}, "principal_values_in_HSE06_MHz": [-1.05, 1.05, -0.88], "axis_of_b_in_HSE06": "0.83 -0.48 -0.30", "quadrupole_coupling_eQVzz/h_MHz": {"HSE06": 3.6, "DD-PBE0": 3.59, "r²SCAN": 3.57, "PBEsol": 3.31, "PBEsol on the mesh": 3.31}, "η_in_HSE06": 0.24}, {"nucleus": "²⁵Mg", "count": 1, "role": "the defect's own", "place_Å": "0.99 -0.57 1.11", "from_the_nearest_atom_with_the_most_spin_Å": 3.08, "neighbours": "4 N at 2.02 to 2.12 Å", "spin_on_each_atom": {"HSE06": 0.0, "DD-PBE0": 0.0, "r²SCAN": 0.0, "PBEsol": 0.0, "PBEsol on the mesh": 0.001}, "isotropic_a_MHz": {"HSE06": 0.0, "DD-PBE0": -0.01, "r²SCAN": -0.11, "PBEsol": -0.08, "PBEsol on the mesh": -0.25}, "axial_b_MHz": {"HSE06": -0.11, "DD-PBE0": -0.11, "r²SCAN": -0.1, "PBEsol": -0.09, "PBEsol on the mesh": -0.09}, "principal_values_in_HSE06_MHz": [-0.23, 0.16, 0.07], "axis_of_b_in_HSE06": "-0.06 0.04 1.00", "quadrupole_coupling_eQVzz/h_MHz": {"HSE06": -5.65, "DD-PBE0": -5.62, "r²SCAN": -5.64, "PBEsol": -5.55, "PBEsol on the mesh": -5.6}, "η_in_HSE06": 0.5}, {"nucleus": "¹⁴N", "count": 1, "role": "the one with the most spin in HSE06", "place_Å": "1.29 -0.75 -1.96", "neighbours": "3 Al at 1.89 to 1.90 Å", "spin_on_each_atom": {"HSE06": 0.823, "DD-PBE0": 0.82, "r²SCAN": 0.796, "PBEsol": 0.704, "PBEsol on the mesh": 0.706}, "spin_in_its_sphere_in_HSE06": {"s": 0.019, "p": 0.516}, "isotropic_a_MHz": {"HSE06": 25.0, "DD-PBE0": 24.5, "r²SCAN": 47.7, "PBEsol": 18.6, "PBEsol on the mesh": 18.5}, "core's_part_of_a_in_HSE06_MHz": -36.8, "axial_b_MHz": {"HSE06": 37.2, "DD-PBE0": 37.2, "r²SCAN": 36.7, "PBEsol": 31.8, "PBEsol on the mesh": 31.8}, "principal_values_in_HSE06_MHz": [99.4, -12.3, -12.2], "axis_of_b_in_HSE06": "0.82 -0.47 -0.33", "quadrupole_coupling_eQVzz/h_MHz": {"HSE06": 5.79, "DD-PBE0": 5.79, "r²SCAN": 5.61, "PBEsol": 4.98, "PBEsol on the mesh": 5.02}, "η_in_HSE06": 0.04}, {"nucleus": "²⁷Al", "count": 2, "place_Å": "1.06 -2.49 -1.26", "from_the_nearest_atom_with_the_most_spin_Å": 1.89, "neighbours": "4 N at 1.84 to 1.89 Å", "spin_on_each_atom": {"HSE06": 0.0, "DD-PBE0": 0.0, "r²SCAN": -0.002, "PBEsol": 0.001, "PBEsol on the mesh": 0.001}, "spin_in_its_sphere_in_HSE06": {"s": -0.003, "p": -0.005, "d": 0.004}, "isotropic_a_MHz": {"HSE06": -27.1, "DD-PBE0": -27.0, "r²SCAN": -28.0, "PBEsol": -23.2, "PBEsol on the mesh": -23.1}, "axial_b_MHz": {"HSE06": 1.15, "DD-PBE0": 1.15, "r²SCAN": 0.88, "PBEsol": 0.89, "PBEsol on the mesh": 0.89}, "principal_values_in_HSE06_MHz": [-28.6, -27.9, -24.8], "axis_of_b_in_HSE06": "0.31 0.85 -0.43", "quadrupole_coupling_eQVzz/h_MHz": {"HSE06": 4.83, "DD-PBE0": 4.83, "r²SCAN": 4.51, "PBEsol": 4.43, "PBEsol on the mesh": 4.42}, "η_in_HSE06": 0.68}, {"nucleus": "²⁷Al", "count": 1, "place_Å": "1.07 -0.61 -3.84", "from_the_nearest_atom_with_the_most_spin_Å": 1.9, "neighbours": "4 N at 1.87 to 1.90 Å", "spin_on_each_atom": {"HSE06": 0.003, "DD-PBE0": 0.003, "r²SCAN": 0.0, "PBEsol": 0.004, "PBEsol on the mesh": 0.004}, "spin_in_its_sphere_in_HSE06": {"s": -0.003, "p": -0.004, "d": 0.004}, "isotropic_a_MHz": {"HSE06": -25.2, "DD-PBE0": -25.1, "r²SCAN": -26.3, "PBEsol": -21.7, "PBEsol on the mesh": -21.7}, "axial_b_MHz": {"HSE06": 1.41, "DD-PBE0": 1.41, "r²SCAN": 1.22, "PBEsol": 1.18, "PBEsol on the mesh": 1.23}, "principal_values_in_HSE06_MHz": [-27.0, -26.3, -22.4], "axis_of_b_in_HSE06": "0.45 -0.26 0.85", "quadrupole_coupling_eQVzz/h_MHz": {"HSE06": 4.79, "DD-PBE0": 4.78, "r²SCAN": 4.47, "PBEsol": 4.2, "PBEsol on the mesh": 4.21}, "η_in_HSE06": 0.13}, {"nucleus": "¹⁴N", "count": 2, "place_Å": "2.62 -3.32 -1.90", "from_the_nearest_atom_with_the_most_spin_Å": 2.9, "neighbours": "4 Al at 1.88 to 1.89 Å", "spin_on_each_atom": {"HSE06": 0.038, "DD-PBE0": 0.038, "r²SCAN": 0.043, "PBEsol": 0.054, "PBEsol on the mesh": 0.052}, "spin_in_its_sphere_in_HSE06": {"s": 0.002, "p": 0.029}, "isotropic_a_MHz": {"HSE06": 3.67, "DD-PBE0": 3.61, "r²SCAN": 4.55, "PBEsol": 2.52, "PBEsol on the mesh": 2.78}, "core's_part_of_a_in_HSE06_MHz": -2.06, "axial_b_MHz": {"HSE06": 2.24, "DD-PBE0": 2.26, "r²SCAN": 2.54, "PBEsol": 2.93, "PBEsol on the mesh": 2.8}, "principal_values_in_HSE06_MHz": [8.16, 1.42, 1.42], "axis_of_b_in_HSE06": "-0.45 0.89 -0.02", "quadrupole_coupling_eQVzz/h_MHz": {"HSE06": -0.15, "DD-PBE0": -0.15, "r²SCAN": -0.17, "PBEsol": -0.18, "PBEsol on the mesh": -0.19}, "η_in_HSE06": 0.86}, {"nucleus": "²⁷Al", "count": 2, "place_Å": "2.60 -5.11 -1.28", "from_the_nearest_atom_with_the_most_spin_Å": 4.6, "neighbours": "4 N at 1.89 to 1.90 Å", "spin_on_each_atom": {"HSE06": 0.003, "DD-PBE0": 0.004, "r²SCAN": 0.004, "PBEsol": 0.005, "PBEsol on the mesh": 0.005}, "spin_in_its_sphere_in_HSE06": {"p": 0.002, "d": 0.001}, "isotropic_a_MHz": {"HSE06": 3.54, "DD-PBE0": 3.68, "r²SCAN": 4.38, "PBEsol": 3.54, "PBEsol on the mesh": 4.92}, "axial_b_MHz": {"HSE06": 1.12, "DD-PBE0": 1.13, "r²SCAN": 1.25, "PBEsol": 1.42, "PBEsol on the mesh": 1.41}, "principal_values_in_HSE06_MHz": [5.78, 2.44, 2.41], "axis_of_b_in_HSE06": "0.02 0.94 -0.35", "quadrupole_coupling_eQVzz/h_MHz": {"HSE06": 1.03, "DD-PBE0": 1.03, "r²SCAN": 1.02, "PBEsol": 0.97, "PBEsol on the mesh": 0.93}, "η_in_HSE06": 0.42}, {"nucleus": "¹⁴N", "count": 1, "place_Å": "-0.72 0.42 0.33", "from_the_nearest_atom_with_the_most_spin_Å": 3.26, "neighbours": "1 B at 1.47 Å, 2 Al at 1.90 to 1.91 Å and 1 Mg at 2.12 Å", "spin_on_each_atom": {"HSE06": 0.024, "DD-PBE0": 0.024, "r²SCAN": 0.029, "PBEsol": 0.035, "PBEsol on the mesh": 0.037}, "spin_in_its_sphere_in_HSE06": {"s": 0.001, "p": 0.017}, "isotropic_a_MHz": {"HSE06": 2.01, "DD-PBE0": 1.97, "r²SCAN": 2.65, "PBEsol": 1.73, "PBEsol on the mesh": 1.74}, "core's_part_of_a_in_HSE06_MHz": -1.28, "axial_b_MHz": {"HSE06": 1.38, "DD-PBE0": 1.39, "r²SCAN": 1.61, "PBEsol": 1.84, "PBEsol on the mesh": 1.93}, "principal_values_in_HSE06_MHz": [4.77, 0.68, 0.59], "axis_of_b_in_HSE06": "0.79 -0.46 -0.41", "quadrupole_coupling_eQVzz/h_MHz": {"HSE06": 1.01, "DD-PBE0": 1.01, "r²SCAN": 1.05, "PBEsol": 0.87, "PBEsol on the mesh": 0.85}, "η_in_HSE06": 0.95}], "agreement_between_methods": {"about": "Each is against HSE06. The overlap is 1 − Σ|s − s′|/Σ(|s| + |s′|) over all atoms, and is 1 where their spins are the same. The counts and the mean are over the shells above that have a principal value of 5 MHz or more in HSE06, and the mean is of the changes' sizes, in the principal value whose axis lies nearest to that of HSE06's largest. DD-PBE0 has nearly HSE06's share of exact exchange in this host, so their agreement is little test.", "DD-PBE0": {"overlap_of_the_atoms'_spins": 1.0, "shells_with_the_same_sign_of_a": "5 of 5", "same_strongest_shell": true, "mean_change_in_the_largest_principal_value_percent": 1}, "r²SCAN": {"overlap_of_the_atoms'_spins": 0.96, "shells_with_the_same_sign_of_a": "5 of 5", "same_strongest_shell": true, "mean_change_in_the_largest_principal_value_percent": 13}, "PBEsol": {"overlap_of_the_atoms'_spins": 0.88, "shells_with_the_same_sign_of_a": "5 of 5", "same_strongest_shell": true, "mean_change_in_the_largest_principal_value_percent": 12}}, "host_crystal": {"space_group": "P6_3mc", "primitive_cell_Å": ["3.1071 0.0000 0.0000", "-1.5536 2.6908 0.0000", "0.0000 0.0000 4.9789"], "supercell_matrix": [[-4, 0, 0], [1, -2, 2], [2, 5, 0]], "nearest_image_Å": 12.4}, "run_times": ["a rough start in PBEsol or PBEsol+U, an HSE06 relaxation, and the couplings in HSE06 and then in the three other methods, and in PBEsol on a mesh, in VASP (160 atoms): 3,339 s on 16 vCPUs (AMD EPYC)."]}